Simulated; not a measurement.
{"material": "Pm-3m Sc₃InN(111) on P6₃/mmc Ta₄AlC₃(0001)", "family": "joints between two conductors", "design": {"substrate": "Ta4AlC3", "film": "Sc3InN", "fit": 1}, "method": "One abrupt interface between two stoichiometric slabs in vacuum, at 0 K, with the film strained to the substrate. Indices are on the axes of each space group's standard setting. Each crystal was relaxed beforehand in r²SCAN+rVV10 in VASP. The learned potential PET-MAD ranked its faces and endings, and with D3 chose the arrangement, and but for magnetic metals and some other magnets set the film's thinning and inner displacements and each slab's far face, which DFT holds as they are. r²SCAN+rVV10 in our DFT code (PAW, 480 eV, dipole correction) relaxed up to 6 Å on each side of the interface, and the same atoms of each slab alone, for up to three pairs of endings. The values are those of the pair with the highest work of separation less the cost of its two cuts, which is the potential's less what the bare slabs gain in DFT.", "check_against_measurements": {"summary": "The works were compared with published values for 30 pairs. The 6 pairs of solid elements, whose values rest on estimated surface energies, were 0.27 J/m² off (root mean square), but the 24 of a metal on a carbide, nitride or boride, mostly measured as liquid drops and then raised by 28% (the median by which the solid metals' calculated surface energies exceed their liquids' measured surface tensions), were 1.3 J/m² too high on average, and their differences hardly beat predicting none (1.15 against 1.26 J/m²). The work functions of 41 faces, nearly all of elements, were 0.31 eV off, and 0.11 eV too low on average. Works between other compounds, and the distance, are unchecked. About a fifth of the library was added after this comparison: most of its magnets, ordered alloys and semimetals, every crystal of over 24 atoms, and those with Pr, Nd or a noble gas.", "properties": {"work of separation": {"bar": "missed, with an error in a change of 1.18 J/m², against a bar of 0.45 and 1.44 for predicting no change", "least_change_taken_as_resolved": "1.45 J/m²"}, "contact potential": {"bar": "missed, with an error in a change of 0.41 eV, against a bar of 0.30 and 0.82 for predicting no change", "least_change_taken_as_resolved": "0.45 eV"}}}, "warnings": ["Nothing tests how far the two crystals would react in time, or whether this interface could be grown. Other faces, endings or oxygen contents can give very different values."], "substrate": {"formula": "Ta4AlC3", "space_group": "P6_3/mmc", "lattice_lengths_A": [3.118, 3.118, 24.13], "face": "(0001)", "cells_in_the_ending": 1, "outer_planes_before_relaxing": "Ta, C at 1.2 Å, Ta at 2.5 Å", "on_the_relaxed_bare_face": "each element's outermost atom lies at a depth of 0.0 Å for Ta, 1.2 Å for C and 9.8 Å for Al", "bare_work_function_eV": 4.94}, "film": {"formula": "Sc3InN", "space_group": "Pm-3m", "lattice_lengths_A": [4.453, 4.453, 4.453], "face": "(111)", "cells_in_the_ending": 1, "outer_planes_before_relaxing": "N, Sc₃In at 1.3 Å, N at 2.6 Å", "on_the_relaxed_bare_face": "each element's outermost atom lies at a depth of 0.0 Å for N, 0.8 Å for Sc and 0.9 Å for In", "note": "The lattice lengths are the unstrained crystal's, and the bare levels the strained film's.", "bare_work_function_eV": 4.6}, "fit": "1 cell of Sc₃InN(111) on 4 of Ta₄AlC₃(0001), with [01-1] along [11-20], in 33.7 Å² and 57 atoms; the film is strained by −1.0% and −1.0% in the plane and +0.5% along its normal", "values": {"work_of_separation_J_per_m2": 4.4, "shortest_distance_across_A": 2.25, "contact_potential_eV": -0.34}, "standard_errors": {}, "definitions": {"work_of_separation_J_per_m2": "The energy to part the interface into two relaxed slabs, with the film still strained.", "shortest_distance_across_A": "The shortest distance between an atom of the substrate and one of the film.", "contact_potential_eV": "The film's work function less the substrate's, on the bare faces that join."}, "search": ["the learned potential PET-MAD, with D3's dispersion, relaxed 64 placings of 4 pairs of endings, and has a work of separation of 4.79 J/m² for this one", "Ta₄AlC₃ ends, before relaxing and in one cell of its face, in Ta, C at 1.2 Å, Ta at 2.5 Å", "Sc₃InN ends, before relaxing and in one cell of its face, in N, Sc₃In at 1.3 Å, N at 2.6 Å"], "other_endings": ["in the same DFT with Sc₃InN ending in Sc₃In, N at 1.3 Å, Sc₃In at 2.6 Å, which ranks 0.26 J/m² behind: contact potential −0.93 eV and work of separation 4.10 J/m², with a bare work function of 4.01 eV for Sc₃InN and In–Ta nearest across (its joined cell's furthest atom, of In, moved 0.05 Å)", "in the same DFT with Ta₄AlC₃ ending in Al, Ta at 2.2 Å and Sc₃InN ending in Sc₃In, N at 1.3 Å, Sc₃In at 2.6 Å, which ranks 0.75 J/m² behind: contact potential −0.41 eV and work of separation 3.65 J/m², with a bare work function of 4.42 eV for Ta₄AlC₃, a bare work function of 4.01 eV for Sc₃InN and Sc–Al nearest across (its joined cell's furthest atom, of Sc, moved 0.05 Å)"], "bonding": "shortest distance across 2.25 Å (N–Ta, the film's atom first); contacts within 1.17 times their covalent radii and 0.7 Å of both atoms' shortest: N–Ta 8.9 per nm² at 2.25 Å, Sc–Ta 8.9 per nm² at 3.11 Å", "structure": {"cell_A": [[6.237, 0.0, 0.0], [-3.118, 5.401, 0.0], [0.0, 0.0, 35.84]], "symbols": "Al Ta C Ta C Ta C Ta Al Ta C Ta C Ta C Ta Al Ta C Ta C Ta C Ta Al Ta C Ta C Ta C Ta Sc Sc Sc In N Sc Sc Sc In N Sc Sc Sc In N Sc Sc Sc In N Sc Sc Sc In N", "substrate_atoms": 32, "positions_from_the_learned_potential_A": [[1.56, 0.9, 6.57], [6.23, 0.0, 8.76], [-0.0, 1.8, 9.96], [1.56, 0.9, 11.24], [3.12, 5.4, 12.54], [0.0, 1.77, 13.88], [1.57, 0.91, 15.19], [3.11, 5.4, 16.36], [0.0, 3.6, 6.57], [4.67, 2.7, 8.76], [-1.56, 4.5, 9.96], [-0.0, 3.6, 11.24], [4.68, 2.7, 12.56], [-1.59, 4.52, 13.88], [-0.0, 3.6, 15.08], [-1.51, 2.73, 16.37], [4.68, 0.9, 6.57], [3.11, 0.0, 8.76], [3.12, 1.8, 9.96], [4.68, 0.9, 11.24], [-0.0, 5.4, 12.56], [3.12, 1.8, 13.88], [4.66, 0.91, 15.19], [-0.0, 5.34, 16.37], [3.12, 3.6, 6.57], [1.56, 2.7, 8.76], [1.56, 4.5, 9.96], [3.12, 3.6, 11.24], [1.56, 2.7, 12.56], [1.59, 4.51, 13.88], [3.12, 3.58, 15.19], [1.5, 2.73, 16.37], [3.12, 3.65, 29.2], [1.52, 0.88, 29.19], [4.72, 0.88, 29.2], [0.0, 3.61, 29.27], [3.12, 5.4, 27.92], [-0.0, 1.8, 26.64], [1.56, 4.5, 26.64], [-1.56, 4.5, 26.64], [3.12, 1.8, 26.66], [-0.0, 3.6, 25.35], [3.11, 0.0, 24.07], [4.67, 2.7, 24.07], [1.56, 2.7, 24.07], [6.23, 0.0, 24.07], [3.11, 1.8, 22.78], [3.12, 3.6, 21.51], [1.55, 0.9, 21.51], [4.68, 0.9, 21.5], [-0.0, 3.6, 21.52], [3.11, 5.4, 20.27], [-0.0, 1.76, 18.91], [1.59, 4.52, 18.9], [-1.59, 4.52, 18.9], [3.12, 1.8, 18.91], [-0.0, 3.6, 17.78]], "relaxed_positions_A": [[1.56, 0.9, 6.57], [6.23, 0.0, 8.76], [-0.0, 1.8, 9.96], [1.56, 0.9, 11.24], [3.12, 5.4, 12.55], [0.0, 1.78, 13.91], [1.57, 0.91, 15.19], [3.12, 5.4, 16.36], [0.0, 3.6, 6.57], [4.67, 2.7, 8.76], [-1.56, 4.5, 9.96], [-0.0, 3.6, 11.24], [4.67, 2.7, 12.57], [-1.57, 4.51, 13.91], [0.0, 3.6, 15.12], [-1.54, 2.71, 16.39], [4.68, 0.9, 6.57], [3.11, 0.0, 8.76], [3.12, 1.8, 9.96], [4.68, 0.9, 11.24], [-0.0, 5.4, 12.57], [3.12, 1.8, 13.88], [4.67, 0.91, 15.19], [-0.0, 5.38, 16.39], [3.12, 3.6, 6.57], [1.56, 2.7, 8.76], [1.56, 4.5, 9.96], [3.12, 3.6, 11.24], [1.56, 2.7, 12.57], [1.57, 4.51, 13.91], [3.12, 3.59, 15.19], [1.54, 2.71, 16.39], [3.12, 3.65, 29.25], [1.52, 0.88, 29.24], [4.72, 0.87, 29.25], [0.0, 3.6, 29.32], [3.12, 5.4, 27.97], [0.0, 1.8, 26.69], [1.56, 4.5, 26.69], [-1.56, 4.5, 26.69], [3.12, 1.8, 26.71], [0.0, 3.6, 25.4], [3.12, -0.0, 24.12], [4.68, 2.7, 24.12], [1.56, 2.7, 24.12], [6.24, -0.0, 24.12], [3.12, 1.8, 22.83], [3.12, 3.6, 21.55], [1.56, 0.9, 21.55], [4.68, 0.9, 21.55], [-0.0, 3.6, 21.55], [3.12, 5.4, 20.32], [-0.0, 1.76, 18.93], [1.59, 4.52, 18.93], [-1.59, 4.52, 18.93], [3.12, 1.8, 18.95], [-0.0, 3.6, 17.77]], "largest_force_eV_per_A": 0.014}, "run_times": ["structure search with the learned potential PET-MAD and D3 (57 atoms): 104 s on 16 vCPUs (AMD EPYC).", "r²SCAN+rVV10 relaxation of a slab in our DFT code, 7 runs (25 to 57 atoms): 45 to 292 s each on 16 vCPUs (AMD EPYC, Intel Xeon).", "r²SCAN+rVV10 single point of a slab in our DFT code, 7 runs (25 to 57 atoms): 24 to 184 s each on 16 vCPUs (AMD EPYC, Intel Xeon)."]}